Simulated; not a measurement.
{"material": "amorphous Ga₅₂Ge₂₈W₂₀ oxide", "nominal_atomic_percent": {"Ga": 17.69, "Ge": 9.52, "O": 65.99, "W": 6.8}, "how_its_cells_were_made": "The learned potential PET-MAD-S 1.6 cooled 6 melts of about 102 atoms (starting temperature 3200 to 3800 K) at 70 to 83 K/ps, with its pressure corrected to DFT's, to 45% of their starting temperature, and then to 300 K in a few ps. VASP, in r²SCAN+rVV10 without spin, then relaxed each glass's atoms and volume at 0 K. Springs kept the hot anions from pairing. So fast a quench leaves more disorder than a real glass has, and the composition may really crystallise or unmix.", "cell": "Number 3 of 6. One cell's values scatter about the glass's.", "atoms_in_the_cell": {"Ga": 18, "Ge": 10, "O": 68, "W": 7}, "structure": {"method": "A learned potential's quench, last relaxed in r²SCAN+rVV10 by our DFT code.", "cubic_cell_side_angstrom": 11.085, "positions_angstrom": {"Ga": [[9.84, 9.05, 4.69], [10.82, 6.98, 6.47], [10.17, 1.14, 6.2], [3.8, 3.35, 4.0], [6.26, 1.65, 1.88], [10.85, 9.88, 10.65], [2.66, 8.1, 6.97], [0.56, 10.73, 2.63], [2.02, 2.85, 6.56], [4.43, 5.15, 9.52], [9.52, 3.15, 10.31], [9.82, 4.18, 6.35], [1.79, 0.75, 10.84], [9.11, 9.62, 7.79], [8.9, 8.64, 1.84], [9.43, 7.21, 9.9], [0.36, 6.81, 0.71], [8.27, 0.19, 3.61]], "Ge": [[4.28, 1.14, 7.52], [9.87, 6.16, 3.58], [5.08, 0.39, 4.5], [7.9, 4.43, 1.72], [6.7, 6.72, 10.99], [1.25, 10.97, 7.77], [0.59, 2.67, 3.91], [3.75, 2.9, 0.67], [1.81, 4.92, 2.29], [8.81, 0.61, 0.74]], "O": [[0.44, 7.98, 4.84], [7.84, 6.47, 9.69], [4.44, 8.32, 7.44], [6.69, 5.56, 1.18], [9.16, 4.28, 0.54], [1.38, 6.8, 7.37], [9.55, 8.36, 6.41], [6.55, 2.67, 6.59], [7.83, 2.99, 9.37], [7.36, 8.71, 7.95], [8.93, 7.65, 3.63], [0.47, 0.13, 0.9], [6.87, 3.23, 2.37], [8.81, 4.9, 3.14], [4.73, 8.81, 0.94], [2.05, 3.34, 4.76], [1.82, 9.46, 3.13], [3.92, 1.58, 4.13], [0.49, 3.77, 2.59], [1.58, 5.43, 0.67], [6.24, 6.51, 6.17], [0.85, 0.99, 3.79], [2.93, 10.45, 0.19], [4.73, 3.81, 10.69], [0.82, 10.95, 9.52], [4.86, 10.09, 3.4], [6.43, 9.2, 5.38], [4.52, 1.55, 1.4], [10.36, 2.76, 5.08], [9.65, 7.3, 0.71], [9.69, 1.38, 10.55], [1.69, 9.57, 6.88], [2.38, 5.82, 3.71], [9.19, 10.92, 5.14], [10.17, 9.7, 2.98], [7.98, 4.68, 6.11], [0.0, 3.8, 9.56], [0.27, 6.63, 2.65], [3.09, 7.89, 5.08], [6.59, 1.0, 3.77], [4.95, 0.11, 6.23], [2.72, 7.53, 1.9], [0.81, 4.1, 7.09], [3.31, 3.85, 2.23], [5.68, 1.37, 8.58], [9.17, 1.17, 2.37], [0.92, 8.6, 0.41], [5.16, 6.67, 10.18], [1.0, 1.34, 6.71], [9.22, 9.99, 0.48], [7.53, 9.71, 2.79], [5.44, 4.76, 7.93], [9.13, 2.43, 7.18], [2.95, 7.98, 9.9], [5.11, 4.3, 4.9], [0.08, 6.46, 9.84], [7.08, 0.67, 0.61], [3.75, 2.72, 7.0], [10.15, 5.63, 7.69], [7.12, 8.15, 0.96], [10.48, 10.81, 7.38], [8.04, 0.19, 8.08], [2.95, 0.43, 8.38], [9.93, 8.86, 9.27], [5.61, 7.42, 3.24], [10.43, 5.62, 5.16], [2.26, 2.45, 11.01], [2.59, 5.08, 9.03]], "W": [[2.9, 8.68, 0.37], [0.82, 5.15, 8.68], [6.21, 4.54, 6.32], [5.84, 8.87, 2.39], [1.94, 7.73, 3.73], [7.43, 1.86, 8.06], [6.12, 8.22, 6.76]]}}, "density": {"method": "The volume that VASP's r²SCAN+rVV10 gave after the learned potential's quench.", "known_error": "It was 4% from the measured density (root mean square) in 45 oxide glasses and dense films.", "g_per_cm3": 5.31}, "thermal_conductivity": {"method": "Calculated by the harmonic theory of Allen and Feldman, in r²SCAN+rVV10 without spin, by our plane-wave PAW DFT code. That relaxed the cell's atoms again at its volume, to 0.003 eV/Å, and found its force constants by perturbation theory, at 500 eV and Γ. They were interpolated to 4×4×4 wavevectors, with the long-ranged forces of the Born charges. A mode's diffusivity sums its couplings to the others by the heat flux, and we gave that sum's delta function a Gaussian's standard deviation of 1.1 meV, which is four spacings of the lower half of the modes. The modes have Bose–Einstein statistics, and the structure is frozen at every temperature. Anharmonicity, the long free paths of sound waves, any electrons' heat and a film's interfaces are left out.", "known_error": "It usually reads low, and it failed its check on films. For about 55 bulk oxide glasses at room temperature, it gave a median 0.8 of the measured value, and 0.65 to 1.1 for eight in ten. About a quarter of those were measured as diffusivities, which we multiplied by our own heat capacities. For 19 oxide and nitride films the median was 0.8 too, but that range was 0.5 to 1.6, and it predicted the changes between one laboratory's films no better than assuming none. In–Zn and In–Ga–Zn oxides read 0.45 to 0.75, and no oxide of Hf or Zr could be checked. Other temperatures are nearly unchecked, and the cold values can be much lower still, as Si₃N₄'s was at 100 K.", "at_300_k_w_per_m_k": 0.654, "along_x_y_and_z_at_300_k_w_per_m_k": [0.66, 0.697, 0.606], "by_temperature_w_per_m_k": {"100 K": 0.376, "150 K": 0.491, "200 K": 0.565, "250 K": 0.616, "300 K": 0.654, "400 K": 0.704, "500 K": 0.733, "600 K": 0.751}}, "dielectric_response": {"method": "Perturbation theory in r²SCAN+rVV10 by our DFT code, on a shifted 2×2×2 mesh, with the ions' part from the harmonic modes at Γ. One soft mode can dominate that part in a cell.", "known_error": "These weren't themselves checked against measurements. In 356 oxide cells both constants were a median 2% above those of a method in VASP, whose static constant erred by about 25% against measured oxides. That one was 1.6 to 1.8 times too high for five of nine films with much La or Zr, and only 0.4 to 0.6 of the four highest measured constants, those of Nb₂O₅, SrTa₂O₆, LaLuO₃ and a bismuth borate.", "electronic_dielectric_constant": 3.48, "static_dielectric_constant": 10.8, "mean_born_charges_e": {"Ga": 3.17, "Ge": 3.47, "O": -1.91, "W": 5.45}}, "run_times": ["r²SCAN+rVV10 relaxation, perturbation theory with a field and Allen–Feldman sums in our DFT code (103 atoms): 619 s on 16 vCPUs (AMD EPYC)."]}